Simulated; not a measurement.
{"formula": "K3B6O10Br", "space_group": "R3m", "property": "point defect", "of": {"defect": "K vacancy"}, "method": {"name": "r²SCAN supercell at one k-point, searched from several starting structures in PBEsol, corrected for its size, and set against HSE06's band edges", "program": "VASP 6.6.1, with our DFT code for the band edges and the permittivity, and pydefect 0.10.1 for the correction"}, "notes": ["Charges from +1 to −1 were calculated, in a supercell of 80 atoms whose images lie 10.1 Å apart. There, at one mean-value k-point, away from Γ, VASP relaxed five defect structures with PBEsol, and then, with r²SCAN, the best at each charge that the defect held. A relaxation stops, often at its first step in the second functional, once it is predicted to gain under 4 meV more in the first or 8 meV in the second, and that gain is counted. One that runs out of steps may have up to 50 meV left. The size correction (after Kumagai and Oba) uses a static permittivity of 4.9 to 5.1 by axis.", "The remaining notes are on the crystal's structure and ground state.", "The gap in r²SCAN is typically 20 to 30% too narrow, by our tests."], "caution": "Some of these results are doubtful; see the notes after them.", "values": {"stable_charges": null, "transition_levels": null, "formation_energy_with_fermi_level_at_valence_band_top_eV": null, "formation_energy_with_fermi_level_in_mid_gap_eV": null}, "structure": {"cell": {"a": 10.114, "c": 8.859}, "sites": [["K", "9b", 0.1527, 0.8473, 0], ["B", "9b", 0.1501, 0.8499, 0.5538], ["B", "9b", 0.2461, 0.7539, 0.3359], ["O", "3a", 0, 0, 0.6624], ["O", "9b", 0.2222, 0.7778, 0.4928], ["O", "18c", 0.1002, 0.4328, 0.2572], ["Br", "3a", 0, 0, 0.2205]], "relaxed_in": "r²SCAN", "starting_structure": "a measured one from the Crystallography Open Database"}, "ground_state": {"method": "r²SCAN", "program": "our DFT code", "energy_above_hull_meV_per_atom": 0, "magnetic_order": "none"}, "notes_on_the_results": {"notes": ["The band edges are HSE06's, by our DFT code, 6.7 eV apart. Aligned by the mean electrostatic potential, HSE06's valence-band top lies 0.49 eV below r²SCAN's, and its conduction-band bottom 0.23 eV above r²SCAN's, whose gap is 5.93 eV with the supercell's settings. Unless it is said below, a deep level stays put while those edges move, so its depth changes by that edge's shift.", "The defect's levels aren't settled, since at a charge of 0 a run didn't finish or didn't settle.", "The study goes on without counting those runs of the defect, so none of the numbers below is settled. As the Fermi level rises through the gap, the defect's charge goes from 0 to −1. (0/−1) lies 1.75 eV above the valence-band top and 4.90 eV below the conduction-band bottom: its hole traps itself on a single Br (one with 5 K neighbours). That comes from the closed shell's own orbital, counted from the band edge, which avoids the self-interaction that spreads such a carrier. This level moves with that edge, so HSE06's shift is no part of its depth.", "At a charge of −1, its 6 nearest O (at first 2.79 to 2.85 Å away) move about 0.05 Å outwards, its 3 nearest B (at first 3.14 to 3.40 Å away) move by under 0.05 Å on average, and its 2 nearest Br (at first 3.32 Å away) move about 0.15 Å outwards. At a charge of 0 the defect has the trapped hole. 95% of its orbital is on one Br. The Br's 5 bonds to K, of 3.24 to 3.30 Å, lengthen by between 0.23 and 0.66 Å. The Br moves 0.55 Å relative to those neighbours.", "Formation energy, not settled: −0.01 eV with the Fermi level in mid-gap (1.56 eV at the valence-band top and −3.34 eV at the conduction-band bottom), under the conditions of growth that favour the defect most, with a chemical potential, counted from the element at 0 K, of −3.08 eV for K, in equilibrium with Br₂ gas at 1000 K and 1 bar, O₂ gas at 1000 K and 1 bar and solid K₅B₁₉O₃₁ from the Materials Project. Under the conditions that favour it least, it costs 1.98 eV more. Where the energy is below zero, the defect would form until it had moved the Fermi level.", "At a charge of 0 the defect can capture an electron from the conduction-band bottom, which frees 4.90 eV. Its luminescence isn't settled, since its levels aren't, so these numbers are only for information. The atoms then move, by 5.8 amu^½ Å in mass-weighted distance, and give 0.85 eV to phonons, so the emission peaks at 4.05 eV. Of that relaxation, 0.32 eV is the correction for the cell's size, mostly for the ions' polarisation beyond it. The motion and its forces are only those within the cell. By the forces that set off that motion, the phonons' mean energy is 41 meV, and so the Huang–Rhys factor is 20. That makes the band 0.44 eV wide at half its height in the cold, and 0.54 eV at 300 K. The two states' parabolas cross 4.8 eV up, which is the classical barrier to capture without light. Any error in HSE06's gap passes into these energies."], "on_the_method": {"known_error": "This sort of defect wasn't checked systematically, but donors' levels deeper than 0.1 eV were 0.4 eV from measured ones on average, and anion vacancies' 0.6 eV; formation energies were 0.5 eV off for Schottky and Frenkel pairs, nearly all in halides, and a like calculation of neutral oxygen vacancies was 0.8 eV off."}}, "run_times": {"this_property": ["Our DFT code, r²SCAN single point (20 atoms, 54 k-points): 11 s on 4 vCPUs (AMD EPYC).", "Our DFT code, HSE06 single point (20 atoms, 3×3×3 k-mesh): 18 s on 16 vCPUs (Intel Xeon).", "Our DFT code, r²SCAN single point with band energies (20 atoms, 100 k-points, bands at 4 k-points): 15 s on 4 vCPUs (Intel Xeon).", "Our DFT code, r²SCAN DFPT Γ-point phonons, permittivity and Born charges with their ground state (20 atoms, 54 k-points, further k-points of its own for the field's response): 35 s on 16 vCPUs (AMD EPYC).", "pydefect, finite-size charge corrections, 15 runs: 2 to 3 s each on 4 vCPUs, summing to 32 s.", "Its runs, timed or not, include those on the perfect crystal, and any on an element, but not those behind its hull of competing phases."]}}